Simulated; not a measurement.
{"formula": "TaVPd6", "space_group": "P4/mmm", "property": "relaxed structure and formation energy", "method": {"name": "r²SCAN", "program": "dft", "known_error": "On magnetic metals in our tests, it missed measured formation enthalpies by 0.08 eV per atom and volumes by 2% on average. Its competing phases and elements may have used any of our builds. Put on one zero, their energies agreed within 0.13 meV per atom in nine of ten, but about one magnetic run in fifty ended in another state."}, "notes": ["A learned potential took the relaxation's first steps, and DFT finished it. No distortion of lower symmetry was looked for, except any that an order of spins or orbitals brings, so the crystal may be unstable against one.", "The values with spin–orbit coupling rest on a further run, with no atom moved and the spins started along c. All the others leave it out.", "The hull is built from a list of measured and predicted phases of these elements, in the same method. Most of those were relaxed by a learned potential and then loosely by DFT, which in a few left the potential's cell as it was.", "In our tests the cohesive energies of 22 transition metals missed by 0.4 eV per atom on average, and a compound carries its elements' errors in proportion.", "The states at the Fermi level are averaged over about 0.1 eV.", "A label such as Pd1 counts that element's sites, in the structure's order.", "The formation energy is relative to bcc Ta, bcc V and fcc Pd (ferromagnetic in r²SCAN, unlike the real metal; the moments lower that metal by about 10 meV per Pd atom).", "Our list of phases has no other structure of this formula, so none was compared.", "r²SCAN can give a metal moments that are too large, or that the real one lacks, and can choose the wrong order."], "structure": {"cell": {"a": 5.571, "c": 3.88}, "sites": [["Ta", "1a", 0, 0, 0], ["V", "1c", 0.5, 0.5, 0], ["Pd", "2f", 0, 0.5, 0], ["Pd", "4k", 0.2468, 0.2468, 0.5]], "relaxed_in": "r²SCAN", "before_relaxation": {"source": "a calculated one from the Alexandria database", "space_group": "P4/mmm", "cell": {"a": 5.589, "c": 3.929}, "sites": [["Ta", "1a", 0, 0, 0], ["V", "1c", 0.5, 0.5, 0], ["Pd", "2f", 0, 0.5, 0], ["Pd", "4k", 0.2486, 0.2486, 0.5]]}}, "values": {"formation_energy_eV_per_atom": -0.384, "energy_above_hull_meV_per_atom": 4, "cohesive_energy_eV_per_atom": 5.04, "band_gap_eV": 0.0, "states_at_fermi_level_per_eV_per_atom": 0.34, "unenhanced_sommerfeld_coefficient_mJ_per_K2_per_mol_of_atoms": 0.79, "density_g_per_cm3": 12.0, "volume_Å3_per_atom": 15.05, "magnetic_order": "antiferromagnetic", "kind_of_order_is_decided_in_this_method": true, "net_moment_μB_per_formula_unit": 0.0, "formation_energy_with_spin_orbit_eV_per_atom": -0.386, "band_gap_with_spin_orbit_eV": 0.0, "states_at_fermi_level_with_spin_orbit_per_eV_per_atom": 0.33, "dimensions_of_bonding": 3, "is_polar": false, "nearest_neighbours_Å": {"Pd–Pd": 2.75, "Ta–Pd": 2.75, "V–Pd": 2.78}, "neighbours": {"Ta": "12 Pd (8 at 2.75 and 4 at 2.79 Å) [cuboctahedron]", "V": "12 Pd (8 at 2.78 and 4 at 2.79 Å) [cuboctahedron]", "Pd1": "8 Pd at 2.76 Å, 2 Ta at 2.79 Å and 2 V at 2.79 Å [cuboctahedron]", "Pd2": "2 Ta at 2.75 Å, 8 Pd (2 at 2.75, 4 at 2.76 and 2 at 2.82 Å) and 2 V at 2.78 Å [cuboctahedron]"}, "shortest_distances_of_other_pairs_Å": {"Ta–Ta": 3.88, "V–V": 3.88, "Ta–V": 3.94}, "lowest_mixture_of_other_formulas": [{"formula": "TaPd5", "space_group": "Cmmm", "share_of_atoms": 0.375, "formation_energy_eV_per_atom": -0.4, "structure_is_from": "Alexandria"}, {"formula": "VPd2", "space_group": "Immm", "share_of_atoms": 0.375, "formation_energy_eV_per_atom": -0.314, "structure_is_from": "the Materials Project"}, {"formula": "TaPd3", "space_group": "I4/mmm", "share_of_atoms": 0.25, "formation_energy_eV_per_atom": -0.481, "structure_is_from": "the Materials Project"}], "energy_above_that_mixture_meV_per_atom": 4}, "run_times": {"relaxation_and_ground_state": ["The learned potential PET-OMat, first guess at the structure, which DFT may not use (8 atoms): 12 s on 4 vCPUs (AMD EPYC).", "r²SCAN single point, 10 runs: from 8 s (8 atoms, 72 k-points, spin-polarised) to 69 s (16 atoms, 192 k-points, spin-polarised, light settings) on 4 vCPUs, summing to 4.9 min.", "r²SCAN single point, 6 runs (spin-polarised): from 14 s (8 atoms, 1,024 k-points) to 42 s (16 atoms, 512 k-points) on 16 vCPUs (AMD EPYC), summing to 2.6 min.", "r²SCAN relaxation, 4 runs (spin-polarised): from 13 s (8 atoms, 300 k-points, 5 steps) to 33 s (16 atoms, 180 k-points, 5 steps) on 16 vCPUs (AMD EPYC), summing to 95 s.", "r²SCAN single point with band energies (16 atoms, 512 k-points, bands at 166 k-points, spin-polarised): 64 s on 16 vCPUs (AMD EPYC).", "r²SCAN single point with density of states (16 atoms, 90 k-points, 720-point k-mesh for the density of states, spin-polarised): 27 s on 16 vCPUs (AMD EPYC).", "r²SCAN+SOC single point with density of states (16 atoms, 90 k-points, 720-point k-mesh for the density of states): 2.0 min on 16 vCPUs (AMD EPYC).", "Together these used 2.4 vCPU-hours."]}}